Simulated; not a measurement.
{"property": "binding energies and charge levels of a defect pair", "host": "anatase TiO₂", "formula": "TiO2", "space_group": "I4_1/amd", "defect": "a vacancy of Ti next to an interstitial H", "symbol": "v_Ti–H_i", "method": "The defects' values and the gaps are calculated by DFT, and not measured. The main ones are the hybrid HSE06's, with r²SCAN's beside them where those were obtained. The program is the DFT code, a plane-wave PAW code, at 420 eV, with one mean-value k-point in each supercell. In every functional the cell is held at r²SCAN's lattice, and the host's sites and the distances between them are r²SCAN's. At each charge r²SCAN relaxed many starts in the small cell (sites, bonds made or broken, spins and random moves), and the best of those in the main cell. HSE06 then relaxed the best few at the charges that might be stable, with further starts where a carrier might settle on one atom. Charged cells have Kumagai and Oba's correction (Phys. Rev. B 89, 195205), by our own code, with the static permittivity. Band edges are the perfect crystal's in the same functional, a hybrid's from a coarse mesh plus r²SCAN's change to a fine one, and they aren't shifted to the measured gap. As a check of the size, r²SCAN's lowest structures were relaxed again in the large cell. There is no spin–orbit coupling, dispersion term or vibrational energy. Each run's spin is collinear and fixed. Open shells with no net spin were tried only on dangling bonds in a covalent crystal, or where some moments had turned over by themselves. Holes on separate anions were mostly tried only with parallel spins, so their net spin is undecided.", "known_error": "Against 60 measured levels of pairs, most of them in Si and none a deep one in an oxide, this method's HSE06 missed by 0.09 eV on average and by at most 0.42, so close levels or spins may be in the wrong order, and 14 of the 60 came out metastable or at or beyond a band's edge. Against 18 measured binding energies HSE06 missed by 0.21 eV on average and by at most 0.74, nearly always binding too strongly. Other functionals' values weren't checked against measurements. Levels in wide-gap oxides and nitrides are probably less sure, since they move with the share of exact exchange. The large cell moved about 95% of r²SCAN's levels and bindings by 0.09 eV or less, though it tends to move a layered host's further. Searching 61 defects again, with three times the random moves, found a lower state in HSE06 for 5 of them, by 0.2 to 0.5 eV, and at 7 of 183 stable charges.", "definitions": "The two parts are nearest neighbours of their kinds of site, and an interstitial lies beside its partner or on an atom beside it. A binding energy is the separate parts' energy less the pair's, so it's positive where they attract. At a fixed charge the parts share it in the cheapest way that their counted states allow, which may leave a hole (h⁺) or an electron (e⁻) to the crystal. At a given Fermi level each has its own stable charge, and electrons come and go at that level. A neutral defect is the lowest of its neutral state and its charged ones with their carriers given to the crystal, at the band's edge or self-trapped. Each charge has the lowest sites, shape and spin that were found for it, so a level may join states on unlike sites. Levels are thermodynamic. Stable charges, structures and unlabelled values are HSE06's. A level at or just beyond an edge is of a localised state, and may lie inside the real gap, above all where HSE06's is too narrow. Another functional's values are for the same charges, from its own valence band, and may lie outside its own gap. They're left out where no such state was obtained in it, or its lowest isn't counted. A state isn't counted if a carrier has over 30% of its weight spread on the far half of the atoms, so shallow, hydrogen-like levels are missing, and such a donor or acceptor shows as charged across the gap. Nor is one in which the host breaks down at an extreme charge, by joining its anions with more holes than the parts bring or by further atoms leaving their sites, though most that have a milder charge's shape do count, as do most pairs with v_O at +2. Such states weren't searched in full. A state's energy is its cell's less the perfect cell's, with its electrons exchanged at the valence band's top and no reservoir for its atoms. Its nearest atoms are in Å from its middle. An atom's moment is the spin in its share of the cell, which can be a neighbour's dangling bond's. A small v is a vacancy.", "notes_with_values_in_HSE06_unless_they_name_another_method": ["Some of these results are doubtful; see the notes after them."], "band_gap_eV": {"HSE06": 3.65, "r2SCAN": 2.53}, "binding_energies": {"at_fixed_charge": [{"reaction": "v_Ti(0) + H_i(+1) → v_Ti–H_i(+1)", "binding_eV": {"HSE06": 0.82, "r2SCAN": 0.81, "r2SCAN_in_the_large_cell": 0.83}}, {"reaction": "v_Ti(-4) + H_i(+1) → v_Ti–H_i(-3)", "binding_eV": {"HSE06": 1.13, "r2SCAN": 1.11, "r2SCAN_in_the_large_cell": 1.11}}], "by_fermi_level_in_HSE06": [{"fermi_level": "the host's own trapped hole's", "reaction": "v_Ti(0) + H_i(+1) → v_Ti–H_i(+1)", "doubt": "Undecided, since in HSE06 it would move by -0.4 eV with the rearranged states that aren't counted.", "binding_eV": {"HSE06": 0.82}}, {"fermi_level": "mid-gap", "reaction": "v_Ti(0) + H_i(+1) + 4 e⁻ → v_Ti–H_i(-3)", "binding_eV": {"HSE06": 1.03}}, {"fermi_level": "the conduction band's bottom", "reaction": "v_Ti(-4) + H_i(+1) → v_Ti–H_i(-3)", "binding_eV": {"HSE06": 1.13}}], "between_neutral_defects_in_HSE06": {"binding_eV": {"HSE06": 2.52}, "with_their_carriers_in_the_crystal": ["H_i(+1)"]}}, "stable_charges_in_HSE06": [1, -3], "charge_transition_levels": [{"transition": "(+1/-3)", "above_valence_band_eV": {"HSE06": 1.77, "r2SCAN": 0.99, "r2SCAN_in_the_large_cell": 0.99}, "below_conduction_band_in_HSE06_eV": 1.87}], "levels_of_metastable_charges_between": [{"transition": "(+1/0)", "above_valence_band_eV": {"HSE06": 1.95, "r2SCAN": 1.26}, "below_conduction_band_in_HSE06_eV": 1.69}, {"transition": "(0/-1)", "above_valence_band_eV": {"HSE06": 1.93, "r2SCAN": 1.13}, "below_conduction_band_in_HSE06_eV": 1.72}, {"transition": "(-1/-2)", "above_valence_band_eV": {"HSE06": 2.15, "r2SCAN": 1.21}, "below_conduction_band_in_HSE06_eV": 1.5}, {"transition": "(-2/-3)", "above_valence_band_eV": {"HSE06": 1.06, "r2SCAN": 0.37}, "below_conduction_band_in_HSE06_eV": 2.58}], "parts_alone": {"v_Ti": {"stable_charges_in_HSE06": [0, -4], "charge_transition_levels": [{"transition": "(0/-4)", "above_valence_band_eV": {"HSE06": 1.85, "r2SCAN": 1.07, "r2SCAN_in_the_large_cell": 1.06}, "below_conduction_band_in_HSE06_eV": 1.8}], "levels_of_metastable_charges_between": [{"transition": "(0/-1)", "above_valence_band_eV": {"HSE06": 2.06, "r2SCAN": 1.36, "r2SCAN_in_the_large_cell": 1.32}, "below_conduction_band_in_HSE06_eV": 1.59}, {"transition": "(-1/-2)", "above_valence_band_eV": {"HSE06": 2.01, "r2SCAN": 1.21, "r2SCAN_in_the_large_cell": 1.24}, "below_conduction_band_in_HSE06_eV": 1.64}, {"transition": "(-2/-3)", "above_valence_band_eV": {"HSE06": 2.22, "r2SCAN": 1.27}, "below_conduction_band_in_HSE06_eV": 1.43}, {"transition": "(-3/-4)", "above_valence_band_eV": {"HSE06": 1.12, "r2SCAN": 0.42}, "below_conduction_band_in_HSE06_eV": 2.53}]}, "H_i": {"stable_charges_in_HSE06": [1], "charge_transition_levels": []}}, "states": [{"method": "HSE06", "charge": 1, "stable_for_fermi_levels_eV": [0.0, 1.77], "net_spin_μB": 2, "structure": "One O lies between the sites, with 1 O at 1.18 Å. One H lies between the sites, with 1 O at 0.98 Å. A 6-fold site of Ti is empty, 1.47 Å from the O and 1.40 Å from the H. A 3-fold site of O is empty, 1.20 Å from the O and 2.89 Å from the H. The two empty sites are 1.93 Å apart. Those two atoms are 2.81 Å apart. Of the host's other atoms, these have drawn apart: O–Ti from 1.93 to 2.64 Å and Ti–O from 1.99 to 2.68 Å. Its largest moments, in μB, are 1.02 on O and 0.90 on O.", "energy_eV": {"HSE06": 2492.282}, "of_which_Kumagai_Oba_correction_eV": -0.122, "nearest_atoms": ["O -0.97 -0.59 0.08", "H 1.13 1.29 0.13", "O 1.78 0.69 0.57", "O -1.62 0.40 0.15", "O 0.02 2.51 -0.37", "O -0.08 -2.76 -1.49", "Ti -0.08 -3.44 0.17", "O -0.03 0.54 -2.10", "Ti -0.07 -1.18 -2.54", "O -0.18 0.62 2.39", "Ti 1.60 0.60 2.53", "Ti 3.73 0.60 0.14"], "next_state_found": {"method": "HSE06", "higher_by_eV": {"HSE06": 0.38}, "net_spin_μB": 2, "structure": "One O lies between the sites, with 1 O at 1.18 Å. One H lies between the sites, with 1 O at 0.98 Å. A 6-fold site of Ti is empty, 1.58 Å from the O and 1.49 Å from the H. A 3-fold site of O is empty, 1.24 Å from the O and 2.16 Å from the H. The two empty sites are 1.93 Å apart. Those two atoms are 2.49 Å apart. Of the host's other atoms, these have drawn apart: Ti–O from 1.99 to 2.72 Å. Its largest moments, in μB, are 1.01 on O and 0.91 on O."}}, {"method": "HSE06", "charge": 0, "stable_for_fermi_levels_eV": null, "net_spin_μB": 1, "structure": "One O lies between the sites, with 1 O at 1.30 Å and 1 Ti at 2.04 Å. One H lies between the sites, with 1 O at 0.98 Å. A 6-fold site of Ti is empty, 1.35 Å from the O and 1.44 Å from the H. A 3-fold site of O is empty, 1.28 Å from the O and 2.94 Å from the H. The two empty sites are 1.93 Å apart. Those two atoms are 2.28 Å apart. Its largest moments, in μB, are 0.55 on O and 0.44 on O.", "energy_eV": {"HSE06": 2494.235}, "of_which_Kumagai_Oba_correction_eV": 0}, {"method": "HSE06", "charge": -1, "stable_for_fermi_levels_eV": null, "net_spin_μB": 0, "structure": "One H lies between the sites, with 1 O at 0.98 Å. One O lies 0.74 Å from a 3-fold site of O, with 1 O at 1.41 Å and 2 Ti at 2.00 to 2.02 Å. A 6-fold site of Ti is empty, 1.39 Å from the H and 2.08 Å from the O. A 3-fold site of O is empty, 2.85 Å from the H and 2.38 Å from the O. The two empty sites are 1.93 Å apart. Those two atoms are 3.44 Å apart. Of the host's other atoms, these have drawn apart: O–Ti from 1.93 to 3.07 Å.", "energy_eV": {"HSE06": 2496.163}, "of_which_Kumagai_Oba_correction_eV": 0.169}, {"method": "HSE06", "charge": -2, "stable_for_fermi_levels_eV": null, "net_spin_μB": 1, "structure": "One H lies between the sites, with 1 O at 0.98 Å. A 6-fold site of Ti is empty, 1.35 Å from the H. Its largest moments, in μB, are 0.89 on O.", "energy_eV": {"HSE06": 2498.309}, "of_which_Kumagai_Oba_correction_eV": 0.424}, {"method": "HSE06", "charge": -3, "stable_for_fermi_levels_eV": [1.77, 3.65], "net_spin_μB": 0, "structure": "One H lies between the sites, with 1 O at 0.98 Å. A 6-fold site of Ti is empty, 1.34 Å from the H.", "energy_eV": {"HSE06": 2499.371}, "of_which_Kumagai_Oba_correction_eV": 0.691, "nearest_atoms": ["H -0.30 0.60 0.01", "O 0.17 1.33 0.46", "O -1.65 -0.48 -0.49", "O 0.29 -2.58 0.47", "O 2.29 -0.59 -0.48", "O 0.29 -0.58 2.29", "O 0.30 -0.58 -2.32", "Ti 0.31 1.17 2.41"], "next_state_found": {"method": "HSE06", "higher_by_eV": {"HSE06": 0.29}, "net_spin_μB": 0, "structure": "One H lies between the sites, with 1 O at 0.97 Å. A 6-fold site of Ti is empty, 1.08 Å from the H."}}], "search": {"charges_tried": [-5, -4, -3, -2, -1, 0, 1, 2], "r2SCAN_relaxations_in_the_small_cell": 475, "r2SCAN_relaxations_in_the_main_cell": 49, "HSE06_relaxations": 36}, "host_crystal": {"lattice": "relaxed in r²SCAN", "primitive_cell_Å": ["-3.7778 0.0000 0.0000", "0.0000 -3.7778 0.0000", "1.8889 1.8889 4.7916"], "atoms_Å": ["Ti 0.0000 -0.9445 1.1979", "Ti -1.8889 -0.9445 3.5937", "O 0.0000 -2.8334 0.7885", "O -1.8889 0.9445 4.0031", "O 0.0000 -0.9445 3.1843", "O -1.8889 -0.9445 1.6073"], "static_permittivity_in_r2SCAN_xx_yy_zz": [57.0, 57.0, 27.0], "supercells": {"small": {"atoms": 72, "nearest_image_Å": 9.6}, "main": {"atoms": 162, "nearest_image_Å": 12.8, "matrix": [[2, -1, 2], [1, -2, -2], [4, 1, 1]], "k_point": [0.23, -0.23, -0.208]}, "large": {"atoms": 324, "nearest_image_Å": 16.5}}}, "notes_on_the_results": {"notes_with_values_in_HSE06_unless_they_name_another_method": ["v_Ti–H_i(+1) has more of the host's atoms off their sites than at -3, so its further carriers may be held by the rearranged host as much as by the defect.", "v_Ti–H_i(0) has more of the host's atoms off their sites than at -3, so its further carriers may be held by the rearranged host as much as by the defect.", "v_Ti–H_i(+2) has a state in which atoms of the host have joined or left their sites to take the further holes, which isn't counted. It would lie under the less positive charges for a Fermi level below 0.94 eV.", "v_Ti(0) has more of the host's atoms off their sites than at -4, so its further carriers may be held by the rearranged host as much as by the defect.", "v_Ti(+1) has a state in which atoms of the host have joined or left their sites to take the further holes, which isn't counted. It would lie under the less positive charges for a Fermi level below 1.30 eV.", "In HSE06 the host traps a hole by itself, 0.51 eV from the band's edge, so a further one that a defect holds no more than 0.05 eV deeper isn't counted."]}, "run_times": ["search of many r²SCAN relaxations, four at a time, in the small cell, 13 runs (71 to 73 atoms): 410 to 2,901 s each on 16 vCPUs (AMD EPYC).", "r²SCAN relaxation, in the main cell, 50 runs: 55 to 624 s each on 8 vCPUs (AMD EPYC, Intel Xeon).", "HSE06 band edges, in the primitive cell (6 atoms): 9 s on 32 vCPUs (AMD EPYC).", "r²SCAN band edges, in the primitive cell, 2 runs (6 atoms): 6 to 23 s each on 32 vCPUs (AMD EPYC).", "HSE06 relaxation, in the main cell, 37 runs: 6 to 30 s each on one H100.", "r²SCAN relaxation, in the large cell, 3 runs: 5 to 15 s each on one H100."]}